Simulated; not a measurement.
{"formula": "SrNi2Ga2", "space_group": "Fddd", "property": "Bader charges", "method": {"name": "r²SCAN, with Bader's analysis of the density", "program": "our DFT code", "known_error": "In our tests on over 100 crystals, our DFT code's and VASP's mean charges of an element differed by 0.01 e in the median, and by about 0.3 e at most, in perchlorates, where our DFT code's match a calculation with all the electrons."}, "notes": ["A Bader charge is not an oxidation state: in a salt it's usually smaller, and in an alloy it also counts how the atoms share the space.", "Our own script averages the atoms' charges, and gives any maximum of the density on a bond between two like atoms of a non-metal or metalloid to those atoms.", "Electrons between the atoms, as in an electride, count as an atom's unless the density has a maximum there."], "structure": {"origin_choice": 2, "cell": {"a": 5.791, "b": 10.379, "c": 12.413}, "sites": [["Sr", "8a", 0.125, 0.125, 0.125], ["Ni", "16g", 0.125, 0.125, 0.5139], ["Ga", "16f", 0.125, 0.4405, 0.125]], "relaxed_in": "r²SCAN", "starting_structure": "a calculated one from the Alexandria database"}, "values": {"mean_charges_e": {"Sr": 1.4, "Ni": -0.57, "Ga": -0.14}, "mean_basin_volumes_Å3": {"Sr": 18.9, "Ni": 17.4, "Ga": 19.8}}, "ground_state": {"method": "r²SCAN", "program": "our DFT code", "energy_above_hull_meV_per_atom": 30, "magnetic_order": "none"}, "run_times": {"this_property": ["Our DFT code, r²SCAN single point with Bader charges (10 atoms, 500 k-points): 39 s on 4 vCPUs (AMD EPYC)."]}}